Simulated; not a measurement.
{"formula": "MgCoRhGe", "space_group": "F-43m", "property": "altermagnetism and spin splitting", "method": {"name": "r²SCAN", "program": "dft", "known_error": "Its classing of a given order agreed with a second analysis for all 137 antiferromagnets in our tests, so it is as sure as the calculated order and structure."}, "notes": ["The remaining notes are on the crystal's structure and ground state.", "r²SCAN puts the magnetic metals Cr, Fe and Co too low in energy beside many of their compounds, so one that has been made can seem unstable, most of all where that element is among its competing phases.", "r²SCAN can give a metal moments that are too large, or that the real one lacks, and can choose the wrong order."], "caution": "The crystal's structure or ground state is in some doubt; see the notes after the results.", "structure": {"cell": {"a": 5.966}, "sites": [["Mg", "4a", 0, 0, 0], ["Co", "4c", 0.25, 0.25, 0.25], ["Rh", "4d", 0.75, 0.75, 0.75], ["Ge", "4b", 0.5, 0.5, 0.5]], "relaxed_in": "r²SCAN", "starting_structure": "a calculated one from the Open Quantum Materials Database"}, "values": {"is_altermagnet": false, "largest_spin_moment_within_a_sphere_μB": 1.26}, "ground_state": {"method": "r²SCAN", "program": "dft", "energy_above_hull_meV_per_atom": 126, "magnetic_order": "antiferromagnetic"}, "notes_on_the_results": {"notes": ["In the calculated order, spins are opposed in 2/3 of the Co–Co pairs at 4.22 Å and in 1/3 at 5.97 Å. The real crystal's pattern can be another.", "It isn't an altermagnet, since a translation takes one spin's atoms to the other's, which makes the two spins' bands the same at every k-point. None of the orders that were searched is one.", "The remaining notes are on the crystal's structure and ground state.", "In its magnetic order, a distortion strains the crystal by up to 1.4%, which is averaged out in the structure that is given."]}}